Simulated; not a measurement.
{"formula": "Ti2IrCu", "space_group": "Fm-3m", "property": "plasma frequency and Fermi velocity", "method": {"name": "r²SCAN", "program": "The DFT code and BoltzTraP2 26.3.1", "known_error": "In our tests on 28 metals, its plasma frequencies missed the measured ones by 13% in the median and were mostly too high, most of all in the magnets Fe and FeSn, at 1.7 and 2.6 times the measured."}, "notes": ["BoltzTraP2 interpolated the bands from 286 irreducible k-points. The sums over the Fermi surface are at 300 K, without spin–orbit coupling. The plasma frequency is Drude's, unscreened. All electrons are taken to have one mean free path λ, which isn't calculated. Correlations that make electrons heavier are left out."], "structure": {"cell": {"a": 6.158}, "sites": [["Ti", "8c", 0.25, 0.25, 0.25], ["Ir", "4a", 0, 0, 0], ["Cu", "4b", 0.5, 0.5, 0.5]], "relaxed_in": "r²SCAN", "starting_structure": "a calculated one from the Materials Project"}, "values": {"plasma_frequency_eV": 3.61, "rms_fermi_velocity_1e5_m_per_s": 2.71, "resistivity_times_mean_free_path_1e-16_ohm_m2": 11.2}, "ground_state": {"method": "r²SCAN", "program": "dft", "energy_above_hull_meV_per_atom": 39, "magnetic_order": "none"}, "notes_on_the_results": {"notes": ["On their own k-mesh, these sums have 0.99 states per eV and atom at the Fermi level."]}, "run_times": {"this_property": ["r²SCAN single point with band energies, 5 runs (4 atoms, 9×9×9 k-mesh): from 5 s (bands at 56 k-points) to 9 s (bands at 320 k-points) on 4 vCPUs (AMD EPYC), summing to 36 s.", "BoltzTraP2, band interpolation and Boltzmann transport, 3 runs (4 atoms, 5 bands): from 5 s (120 irreducible k-points) to 6 s (286 irreducible k-points) on 4 vCPUs (AMD EPYC), summing to 17 s.", "Together these used 3.5 vCPU-minutes."]}}